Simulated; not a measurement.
{"formula": "CsScUS5", "space_group": "Cmcm", "property": "effective masses", "method": {"name": "r²SCAN+rVV10 without spin–orbit coupling or phonons, as the bare bands' conductivity masses, averaged over each edge's carriers at 300 K", "program": "The DFT code and BoltzTraP2 26.3.1"}, "notes": ["A carrier's mass is the harmonic mean over directions.", "The distance to the next band is the least at one k-point, among the states within 0.1 eV of the edge.", "The masses are averaged over magnetic domains.", "The moments are held in their order, which a real crystal may have lost at 300 K. Another order, even of nearly the same energy, can halve or double a heavy mass.", "Values are capped at 50 mₑ. A heavier mass is only rough, and the interpolation's noise can make it far too light.", "In reality an actinide's 5f bands are much changed by spin–orbit coupling and by correlation, which are left out, so the figures for any edge that is made of them are only a rough guide.", "The remaining notes are on the crystal's structure and ground state.", "A partly filled 5f shell has several states in r²SCAN, and a calculation can end in one that is up to 0.1 eV per atom above the lowest, with another gap and another ranking of the magnetic orders.", "The ground state's moments on uranium are the spins alone, without the orbital moments that spin–orbit coupling brings. The real moments on uranium, and their order, may be quite different, or they may vanish.", "r²SCAN puts the filled 5f levels of uranium too high and the empty ones too low, so the real gap may be much wider than r²SCAN's.", "With spin–orbit coupling a gap in r²SCAN+rVV10 is usually too narrow, so it needn't be nearer the real one than the gap without.", "r²SCAN+rVV10 can choose the wrong magnetic order, or give one to a crystal that really has none."], "caution": "Some of these results are doubtful; see the notes after them.", "values": {"electron_mass_mₑ": 13, "electron_masses_by_direction_mₑ": {"along a": 6.3, "along c": 17, "along b": "over 50"}, "electron_density_of_states_mass_mₑ": 6.2, "effective_density_of_conduction_states_at_300_K_per_cm3": 3.8e+20, "distance_to_the_next_conduction_band_of_its_spin_eV": 0.03, "hole_mass_mₑ": 4.0, "hole_masses_by_direction_mₑ": {"along a": 1.3, "along b": "over 50", "along c": "over 50"}, "hole_density_of_states_mass_mₑ": 5.5, "effective_density_of_valence_states_at_300_K_per_cm3": 3.3e+20, "distance_to_the_next_valence_band_of_its_spin_eV": 0.01}, "structure": {"cell": {"a": 3.883, "b": 20.915, "c": 10.113}, "sites": [["Cs", "4c", 0, 0.1619, 0.25], ["Sc", "4a", 0, 0, 0], ["U", "4c", 0, 0.3837, 0.25], ["S", "4c", 0, 0.9777, 0.25], ["S", "8f", 0, 0.1995, 0.6468], ["S", "8f", 0, 0.4177, 0.5153]], "relaxed_in": "r²SCAN+rVV10", "starting_structure": "a calculated one, made by putting other elements into a structure from the Materials Project or the Crystallography Open Database and relaxing it with the learned potential PET-OMat"}, "ground_state": {"method": "r²SCAN+rVV10", "program": "dft", "energy_above_hull_meV_per_atom": 0, "magnetic_order": "antiferromagnetic"}, "notes_on_the_results": {"notes": ["Spin–orbit coupling, which is left out, takes much of r²SCAN+rVV10's gap, so the real masses may be far from these, and even several times lighter.", "Electrons: 6.26 mₑ along a, 17.4 along c and 100 along b, with a harmonic mean of 13.2. Their density-of-states mass, with all bands and valleys, is 6.17 mₑ. At the edge's own wavevector, the next band of its spin lies 0.20 eV higher. Among the states within 0.1 eV of the edge, that vertical distance falls to about 0.03 eV.", "Holes: 1.34 mₑ along a, 3900 along b and 4800 along c, with a harmonic mean of 4.02. Their density-of-states mass, with all bands and valleys, is 5.54 mₑ. At the edge's own wavevector, the next band of its spin lies 0.02 eV lower. Among the states within 0.1 eV of the edge, that vertical distance falls to about 0.01 eV.", "The gap of these bands, 0.53 eV, is well under HSE06's, 2.38, so their edges may be other states than the real ones, or have other shapes.", "The magnetic cell is twice as large as the crystal's primitive cell. That folds the bands, so the next band can be the same one, brought from another wavevector."], "on_the_method": {"known_error": "We have no test on magnets or on bands as narrow as its electrons' and holes', whose masses depend strongly on the functional, and whose real carriers often hop as small polarons."}}, "run_times": {"this_property": ["r²SCAN+rVV10 single point with band energies, 5 runs (32 atoms, 80 k-points, spin-polarised): from 78 s (bands at 2 k-points) to 8.8 min (bands at 320 k-points) on 16 vCPUs, summing to 24 min.", "BoltzTraP2, band interpolation and Boltzmann transport (32 atoms, 16 bands, 117 irreducible k-points): 3 s on 4 vCPUs (AMD EPYC).", "Together these used 6.5 vCPU-hours."]}}